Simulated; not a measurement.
{"material": "Ca₂N on 4H-SiC(0001)", "family": "contacts to silicon carbide", "design": {"semiconductor": "4H-SiC", "face": "(0001)", "contact": "Ca2N"}, "name": "Ca₂N on 4H-SiC(0001)", "semiconductor": "4H-SiC", "semiconductor_face": "(0001)", "contact": "Ca2N", "contact_structure": "relaxed from COD 2200084", "contact_space_group": "R-3m", "spin": "none, so any magnetic order is left out", "terminating_element": null, "segregated_element": null, "method": "Periodic cells of alternating semiconductor and contact, each with two interfaces and its own orientation of the contact, which takes the strain. The learned potential PET-MAD chose each cell's endings and arrangement. Our DFT code then relaxed all but the semiconductor's middle in r²SCAN (PAW, 480 eV). A barrier joins r²SCAN's Fermi level to the bulk's HSE06 band edges through the electrostatic potential in that middle, with spin–orbit coupling in the valence edge. It is the named face's, and the interface energy is the mean of that face's and the opposite one's. The interface energy is against the bulk semiconductor and the strained contact, whose strain energy is the learned potential's, at the chemical potentials given, which are in the middle of any range that is left free, and against the pure element for any added atoms. That with no reservoir has each cell at the potentials that favour it least, of those that the two crystals allow. A relaxation has settled once its forces are under 0.12 eV/Å and the next step promises under 0.03 eV, or once they are under 0.35 eV/Å and two steps have gained under 0.03 eV.", "check_against_measurements": {"summary": "This method failed its comparison with measurements on such contacts. Against 8 published barriers of cleanly laid or reacted contacts on bare 6H-SiC, it was 0.39 eV off (root mean square), and 0.18 eV too high on average. Seven more, on oxygen-covered 3C-SiC, were 0.71 eV too low. Over all 15, the difference between two contacts was 0.51 eV off, which is worse than the 0.41 eV of predicting none, and had the right sign in only 12 of 23 pairs that differ by 0.2 eV or more. Most compounds, and interface energies, are unchecked. The calculated gaps are 0.11 to 0.14 eV under the measured ones in Hara's thesis (Kyoto University). So these values are this method's, and aren't known to be a real contact's.", "properties": {}}, "notes": ["with one cell, the barrier is that of the arrangement found, and another search could give a different one", "on this polar face the barrier is rough, as the potential's slope in the semiconductor's middle is followed in a straight line to the face", "every interface is clean and at 0 K; the search lets the outer 3 to 4 Å of each crystal mix, which for a reactive metal can take up most or all of the contact, as that may be only 11 Å thick", "the search is short and can miss the lowest arrangement, and the barriers have no image lowering or band bending", "the k-mesh is shifted to leave out the zone's centre, so states at a band's very edge aren't sampled; a negative barrier means that the Fermi level lies in the band, and its size is rough", "VASP supplied the band edges' small steps from the k-mesh to the true extrema, and the spin–orbit shift", "the search could add or remove outer atoms, so the element that meets the contact needn't be the one that usually ends this face"], "electron_barrier_eV": 1.24, "hole_barrier_eV": 1.89, "hse06_band_gap_eV": 3.14, "interface_energy_J_per_m2": 1.74, "interface_energy_with_no_reservoir_J_per_m2": 2.23, "values_are": "means over the cells", "cells_without_a_result": 0, "barrier_standard_error_eV": 0.27, "barrier_standard_error_is": "from the 0.27 eV by which such a contact's cells usually scatter", "chemical_potentials_against_the_elements_eV": {"Si": -0.36, "C": -0.36, "Ca": -0.67, "N": -1.35}, "cells": [{"contact_face": "(0001)", "contact_strains_percent": [-1.1, -1.1], "area_angstrom2": 32.8, "formula": "C36Ca15N9Si36", "electron_barrier_eV": 1.24, "hole_barrier_eV": 1.89, "interface_energy_J_per_m2": 1.74, "rough_electron_barrier_at_the_opposite_face_eV": 2.71, "k_mesh": [6, 6, 1], "largest_force_eV_per_angstrom": 0.105, "relaxation_settled": true, "thickest_mixed_layer_angstrom": 0.0, "contact_atoms": 24, "contact_atoms_over_3.6_angstrom_from_the_semiconductors": 15, "structure_from_the_learned_potential": {"lattice_angstrom": [[6.152, 0.0, 0.0], [-3.076, 5.327, 0.0], [-2.099, 1.668, 39.35]], "species": ["Ca", "Ca", "Ca", "N", "N", "N", "Ca", "Ca", "Ca", "C", "C", "C", "C", "Si", "Si", "Si", "Si", "C", "C", "C", "C", "Si", "Si", "Si", "Si", "C", "C", "C", "C", "Si", "Si", "Si", "Si", "C", "C", "C", "C", "Si", "Si", "Si", "Si", "C", "C", "C", "C", "Si", "Si", "Si", "Si", "C", "C", "C", "C", "Si", "Si", "Si", "Si", "C", "C", "C", "C", "Si", "Si", "Si", "Si", "C", "C", "C", "C", "Si", "Si", "Si", "Si", "Si", "C", "C", "C", "C", "Si", "Si", "Si", "N", "N", "N", "Ca", "Ca", "Ca", "Ca", "Ca", "Ca", "N", "N", "N", "Ca", "Ca", "Ca"], "cartesian_positions_angstrom": [[-0.996, 5.316, -15.126], [2.031, 3.523, -15.123], [-1.035, 1.798, -15.124], [3.077, 5.322, -14.108], [0.001, 3.546, -13.993], [3.077, 1.77, -13.984], [4.178, 0.028, -12.603], [4.04, 3.598, -12.604], [1.018, 1.69, -12.603], [3.071, 5.325, -10.441], [1.536, 2.676, -10.346], [-0.018, 5.323, -10.346], [-1.534, 2.652, -10.344], [3.071, 1.775, -9.856], [-0.008, 1.768, -9.832], [1.54, 4.438, -9.831], [-1.546, 4.444, -9.831], [0.004, 1.769, -7.859], [1.539, 4.444, -7.86], [-1.546, 4.436, -7.859], [3.075, 1.774, -7.858], [-0.0, 3.55, -7.279], [1.542, 0.885, -7.272], [3.072, 3.547, -7.272], [4.612, 0.89, -7.272], [0.0, 3.551, -5.347], [1.539, 0.886, -5.343], [3.075, 3.55, -5.343], [4.614, 0.888, -5.343], [1.538, 4.439, -4.745], [3.076, 1.775, -4.744], [-1.538, 4.438, -4.745], [0.001, 1.775, -4.745], [1.538, 4.44, -2.836], [3.076, 1.776, -2.836], [-1.538, 4.44, -2.836], [0.0, 1.776, -2.836], [0.0, 0.0, -2.205], [-1.538, 2.664, -2.205], [3.076, 0.0, -2.205], [1.538, 2.664, -2.205], [0.0, 0.0, -0.312], [-1.538, 2.664, -0.312], [3.076, 0.0, -0.312], [1.538, 2.664, -0.312], [1.538, 4.44, 0.312], [3.076, 1.776, 0.312], [-1.538, 4.44, 0.312], [0.0, 1.776, 0.312], [1.538, 4.44, 2.199], [3.076, 1.776, 2.199], [-1.538, 4.44, 2.199], [0.0, 1.776, 2.199], [0.0, 3.552, 2.83], [1.538, 0.888, 2.83], [3.076, 3.552, 2.83], [4.614, 0.888, 2.83], [0.006, 3.547, 4.736], [1.53, 0.887, 4.736], [3.077, 3.553, 4.729], [4.616, 0.898, 4.736], [1.54, 4.45, 5.336], [3.068, 1.774, 5.337], [-1.531, 4.435, 5.338], [0.001, 1.777, 5.368], [-1.511, 4.424, 7.22], [1.54, 4.472, 7.217], [3.048, 1.764, 7.218], [0.001, 1.777, 7.344], [1.588, 2.736, 7.852], [3.111, 5.251, 7.852], [4.53, 2.673, 7.853], [0.001, 5.329, 7.927], [0.003, 1.779, 9.608], [1.523, 2.779, 9.745], [-2.97, 5.29, 9.746], [4.527, 2.593, 9.745], [-0.001, 5.33, 9.804], [-1.417, 4.305, 10.548], [2.899, 1.743, 10.55], [1.597, 4.616, 10.55], [-1.19, 3.853, 12.169], [2.388, 1.766, 12.17], [1.867, 5.042, 12.17], [-0.001, 1.778, 12.438], [3.072, 3.555, 13.322], [-0.004, 5.33, 13.348], [1.968, 5.286, 17.472], [1.99, 1.747, 17.472], [-1.107, 3.536, 17.472], [-0.076, 1.748, 18.696], [3.0, 3.522, 18.738], [-0.076, 5.3, 18.741], [0.95, 3.52, 19.98], [0.95, -0.022, 19.98], [4.035, 1.749, 19.978]]}, "structure_relaxed_in_r2scan": {"lattice_angstrom": [[6.152, 0.0, 0.0], [-3.076, 5.327, 0.0], [-2.111, 1.712, 39.119]], "species": ["Ca", "Ca", "Ca", "N", "N", "N", "Ca", "Ca", "Ca", "C", "C", "C", "C", "Si", "Si", "Si", "Si", "C", "C", "C", "C", "Si", "Si", "Si", "Si", "C", "C", "C", "C", "Si", "Si", "Si", "Si", "C", "C", "C", "C", "Si", "Si", "Si", "Si", "C", "C", "C", "C", "Si", "Si", "Si", "Si", "C", "C", "C", "C", "Si", "Si", "Si", "Si", "C", "C", "C", "C", "Si", "Si", "Si", "Si", "C", "C", "C", "C", "Si", "Si", "Si", "Si", "Si", "C", "C", "C", "C", "Si", "Si", "Si", "N", "N", "N", "Ca", "Ca", "Ca", "Ca", "Ca", "Ca", "N", "N", "N", "Ca", "Ca", "Ca"], "cartesian_positions_angstrom": [[-0.988, 5.322, -15.099], [2.03, 3.524, -15.099], [-1.036, 1.808, -15.099], [3.078, 5.327, -14.076], [0.002, 3.551, -13.934], [3.078, 1.775, -13.939], [4.178, 0.027, -12.574], [4.042, 3.601, -12.575], [1.014, 1.695, -12.574], [3.074, 5.326, -10.441], [1.539, 2.675, -10.313], [-0.015, 5.322, -10.314], [-1.531, 2.653, -10.313], [3.073, 1.775, -9.831], [-0.01, 1.761, -9.797], [1.55, 4.439, -9.795], [-1.549, 4.452, -9.796], [0.005, 1.771, -7.854], [1.537, 4.446, -7.854], [-1.545, 4.435, -7.854], [3.075, 1.775, -7.848], [-0.001, 3.551, -7.262], [1.538, 0.884, -7.257], [3.072, 3.551, -7.256], [4.614, 0.89, -7.256], [-0.0, 3.551, -5.346], [1.539, 0.886, -5.342], [3.073, 3.551, -5.342], [4.614, 0.89, -5.342], [1.536, 4.44, -4.734], [3.075, 1.775, -4.733], [-1.538, 4.438, -4.734], [0.0, 1.776, -4.734], [1.538, 4.44, -2.836], [3.076, 1.776, -2.836], [-1.538, 4.44, -2.836], [0.0, 1.776, -2.836], [0.0, 0.0, -2.205], [-1.538, 2.664, -2.205], [3.076, 0.0, -2.205], [1.538, 2.664, -2.205], [0.0, 0.0, -0.312], [-1.538, 2.664, -0.312], [3.076, 0.0, -0.312], [1.538, 2.664, -0.312], [1.538, 4.44, 0.312], [3.076, 1.776, 0.312], [-1.538, 4.44, 0.312], [0.0, 1.776, 0.312], [1.538, 4.44, 2.199], [3.076, 1.776, 2.199], [-1.538, 4.44, 2.199], [0.0, 1.776, 2.199], [0.0, 3.552, 2.83], [1.538, 0.888, 2.83], [3.076, 3.552, 2.83], [4.614, 0.888, 2.83], [0.006, 3.548, 4.734], [1.531, 0.885, 4.734], [3.076, 3.552, 4.727], [4.614, 0.896, 4.734], [1.541, 4.449, 5.344], [3.067, 1.775, 5.344], [-1.532, 4.433, 5.344], [-0.0, 1.776, 5.364], [-1.515, 4.424, 7.223], [1.541, 4.469, 7.223], [3.05, 1.765, 7.223], [-0.001, 1.777, 7.319], [1.579, 2.729, 7.862], [3.111, 5.26, 7.862], [4.536, 2.669, 7.862], [-0.0, 5.329, 7.932], [-0.0, 1.777, 9.66], [1.517, 2.777, 9.754], [-2.969, 5.291, 9.754], [4.527, 2.591, 9.755], [-0.001, 5.329, 9.806], [-1.421, 4.308, 10.545], [2.901, 1.742, 10.545], [1.593, 4.609, 10.545], [-1.198, 3.871, 12.172], [2.411, 1.766, 12.173], [1.86, 5.021, 12.172], [-0.002, 1.777, 12.472], [3.074, 3.553, 13.313], [-0.001, 5.328, 13.342], [1.983, 5.302, 17.433], [1.975, 1.747, 17.431], [-1.094, 3.516, 17.432], [-0.072, 1.746, 18.688], [3.006, 3.521, 18.684], [-0.069, 5.3, 18.682], [0.956, 3.524, 19.942], [0.956, -0.029, 19.942], [4.03, 1.747, 19.948]]}}], "notes_on_the_results": {"notes": ["the search could add or remove atoms at the chemical potentials given, as if from a reservoir, and the interface energy includes what that gained; had the two crystals been their only source, with pure elements left over, the same cells would give 2.23 J/m², or less if those elements reacted in turn"]}, "run_times": ["structure search with the learned potential PET-MAD (96 atoms): 422 s on 16 vCPUs (AMD EPYC).", "r²SCAN relaxation in our DFT code (96 atoms): 147 s on 16 vCPUs (Intel Xeon).", "r²SCAN single point in our DFT code (96 atoms): 362 s on 16 vCPUs (Intel Xeon)."]}